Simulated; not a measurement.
{"formula": "ZnAu2F8", "space_group": "P2_1/c", "property": "point defect", "of": {"defect": "Zn on Au's site"}, "method": {"name": "r²SCAN supercell at one k-point, searched from several starting structures in PBEsol, corrected for its size, and set against HSE06's band edges", "program": "VASP 6.6.1, with our DFT code for the band edges and the permittivity, and pydefect 0.10.1 for the correction", "known_error": "This sort of defect wasn't checked systematically, but donors' levels deeper than 0.1 eV were 0.4 eV from measured ones on average, and anion vacancies' 0.6 eV, and localised holes were up to 0.8 eV too deep; formation energies were 0.5 eV off for Schottky and Frenkel pairs, nearly all in halides, and a like calculation of neutral oxygen vacancies was 0.8 eV off."}, "notes": ["Charges from +1 to −1 were calculated, in a supercell of 88 atoms whose images lie 11.0 Å apart. There, at one mean-value k-point, away from Γ, VASP relaxed nine defect structures with PBEsol, and then, with r²SCAN, the best at each charge that the defect held. A relaxation stops, often at its first step in the second functional, once it is predicted to gain under 4 meV more in the first or 8 meV in the second, and that gain is counted. One that runs out of steps may have up to 50 meV left. The size correction (after Kumagai and Oba) uses a static permittivity of 4.1 to 6.7 by axis.", "The remaining notes are on the crystal's structure and ground state.", "In our tests on compounds of Rh, Ir, Pd, Pt or Au with oxygen or a halogen, the gap in r²SCAN was typically 30 to 50% narrower than HSE06's, which may itself be too wide."], "caution": "Some of these results are doubtful; see the notes after them.", "values": {"host_band_gap_eV": 3.92, "stable_charges": [0, -1], "further_charges_may_be_stable": true, "transition_levels": [{"charges": "0/-1", "above_valence_band_eV": 2.29, "below_conduction_band_eV": 1.63, "kind": "hole localised at the defect"}], "formation_energy_with_fermi_level_at_valence_band_top_eV": {"0": 1.32, "-1": 3.62}, "formation_energy_with_fermi_level_in_mid_gap_eV": 1.32, "growth_for_these_energies": {"favours_the_defect": "most", "chemical_potentials_from_elements_at_0_K_eV": {"Zn": -5.59, "Au": -1.54}, "in_equilibrium_with": ["F₂ gas at 1000 K and 1 bar", "solid ZnF₂ from the Materials Project"]}, "opposite_growth": {"chemical_potentials_from_elements_at_0_K_eV": {"Zn": -5.43, "Au": -0.48}, "in_equilibrium_with": ["solid Au₃F₈ from the Materials Project"], "adds_to_formation_energy_eV": 0.9}, "unpaired_electrons": {"0": 1, "-1": 0}, "capture_of_a_carrier": {"charge_before": 0, "captures": "electron", "zero_phonon_line_eV": 1.63, "relaxation_energy_eV": 0.56, "mean_phonon_energy_meV": 60, "huang_rhys_factor": 9.4, "classical_barrier_to_nonradiative_capture_eV": 0.5, "emission_peak_if_radiative_eV": 1.06, "emission_width_at_300_K_eV": 0.48}}, "structure": {"cell": {"a": 5.517, "b": 5.509, "c": 10.777, "beta": 109.73}, "sites": [["Zn", "2a", 0, 0, 0], ["Au", "4e", 0.3673, 0.2057, 0.3367], ["F", "4e", 0.0674, 0.1004, 0.1914], ["F", "4e", 0.1657, 0.2052, 0.4561], ["F", "4e", 0.329, 0.6902, 0.5199], ["F", "4e", 0.4357, 0.7006, 0.2783]], "relaxed_in": "r²SCAN", "starting_structure": "a measured one from the Crystallography Open Database"}, "ground_state": {"method": "r²SCAN", "program": "our DFT code", "energy_above_hull_meV_per_atom": 0, "magnetic_order": "none"}, "notes_on_the_results": {"notes": ["Aligned by the mean electrostatic potential, HSE06's valence-band top lies 1.06 eV below r²SCAN's, and its conduction-band bottom 0.64 eV above r²SCAN's, whose gap is 2.21 eV with the supercell's settings. These values leave out spin–orbit coupling, which narrows the ground state's gap by 0.09 eV. Unless it is said below, a deep level stays put while those edges move, so its depth changes by that edge's shift.", "At the level (0/−1) the hole is localised on and around one Zn (one with 4 F neighbours). Its energy is taken from the orbital that it empties, in the distorted cell with that orbital filled, since r²SCAN would spread it out, and moves with the valence-band top from r²SCAN to HSE06. It isn't known whether the defect can turn positive, since no starting structure put a second hole into the first one's distortion.", "At a charge of −1, it has 4 F at 1.88 to 1.98 Å, where Au had 4 F at 1.90 to 1.96 Å. At a charge of 0 the defect has the localised hole. 44% of its orbital is on one Zn, with 42% in all on three F nearby. The Zn's 4 bonds to F, of 1.88 to 1.98 Å, shorten by between 0.06 and 0.11 Å.", "At a charge of 0 the defect can capture an electron from the conduction-band bottom, which frees 1.63 eV. The atoms then move, by 2.2 amu^½ Å in mass-weighted distance, and give 0.56 eV to phonons, so the emission peaks at 1.06 eV. Of that relaxation, 0.23 eV is the correction for the cell's size, mostly for the ions' polarisation beyond it. The motion and its forces are only those within the cell. By the forces that set off that motion, the phonons' mean energy is 60 meV, and so the Huang–Rhys factor is 9.4. That makes the band 0.43 eV wide at half its height in the cold, and 0.48 eV at 300 K. The two states' parabolas cross 0.50 eV up, which is the classical barrier to capture without light. Any error in HSE06's gap passes into these energies. Stiff modes rule the phonons' mean energy, so the Huang–Rhys factor is a lower bound. The electron is taken from its band's edge, though by this method it first traps itself in this crystal, by 0.80 eV, which would lower the zero-phonon line by as much. In our tests in GaN, this method's emission peaks were 0.15 to 0.9 eV too low.", "These further numbers aren't settled. A state at a charge of +1 isn't counted, since this method can't put a further, loosely held hole on the same footing as the trapped first one. If it is counted, then by r²SCAN's own states, at +1, 0 and −1, without the trapped one, (+1/0) lies 0.51 eV above the valence-band top.", "By this method a hole also traps itself in the perfect crystal, by 0.55 eV, so no more than the rest of its depth binds it to the defect.", "F₂ is taken as no richer than at 1000 K and 1 bar, and all else is at 0 K. With the Fermi level less than 0.30 eV below the conduction-band bottom its energy is below zero, so it would form until it had pushed the Fermi level back.", "Only the nearest neighbours are listed, so longer bonds may be left out. HSE06 often makes so wide a gap too narrow, by a few tenths of an eV or, in the widest, by over 2 eV, so levels may lie further from one edge or both than is given, and one just inside the true gap may be missed. The edges' error also passes into the formation energies of charged states, and of those with a shallow or localised carrier.", "The remaining notes are on the crystal's structure and ground state.", "Learned potentials relaxed some other structures of this formula and put them higher, and DFT didn't calculate them, so one may still be lower."]}, "run_times": {"this_property": ["Our DFT code, r²SCAN single point (22 atoms, 36 k-points): 16 s on 4 vCPUs (AMD EPYC).", "Our DFT code, HSE06 single point with band energies (22 atoms, 32 k-points, bands at 1 k-point): 2.0 min on 16 vCPUs (AMD EPYC).", "Our DFT code, r²SCAN single point with band energies (22 atoms, 72 k-points, bands at 4 k-points): 27 s on 4 vCPUs (AMD EPYC).", "Our DFT code, r²SCAN DFPT Γ-point phonons, permittivity and Born charges with their ground state (22 atoms, 48 k-points, further k-points of its own for the field's response): 1.8 min on 16 vCPUs (AMD EPYC).", "pydefect, finite-size charge corrections, 15 runs: 2 to 3 s each on 4 vCPUs, summing to 37 s.", "Its runs, timed or not, include those on the perfect crystal, and any on an element, but not those behind its hull of competing phases."]}}